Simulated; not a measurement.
{"material": "amorphous Ta₅₅Hf₂₇Zr₁₀Nb₈ oxide", "nominal_atomic_percent": {"Hf": 8.14, "Nb": 2.41, "O": 69.83, "Ta": 16.59, "Zr": 3.02}, "how_its_cells_were_made": "The learned potential PET-MAD-S 1.6 cooled 6 melts of about 98 atoms (starting temperature 4000 to 4500 K) at 89 to 99 K/ps, with its pressure corrected to DFT's, to 45% of their starting temperature, and then to 300 K in a few ps. VASP, in r²SCAN+rVV10 without spin, then relaxed each glass's atoms and volume at 0 K. Springs kept the hot anions from pairing. So fast a quench leaves more disorder than a real glass has, and the composition may really crystallise or unmix.", "cell": "Number 2 of 6. One cell's values scatter about the glass's.", "atoms_in_the_cell": {"Hf": 8, "Nb": 3, "O": 72, "Ta": 17, "Zr": 3}, "structure": {"method": "A learned potential's quench, last relaxed in r²SCAN+rVV10 by our DFT code.", "cubic_cell_side_angstrom": 11.192, "positions_angstrom": {"Hf": [[6.31, 9.05, 3.75], [5.54, 2.0, 3.55], [4.46, 8.79, 8.35], [7.35, 0.29, 9.06], [9.06, 7.18, 4.87], [5.89, 5.7, 3.22], [0.61, 2.28, 0.63], [8.77, 0.56, 5.09]], "Nb": [[0.44, 9.34, 4.82], [10.79, 10.3, 10.85], [2.4, 0.6, 9.1]], "O": [[3.45, 8.28, 1.29], [5.28, 2.67, 5.81], [1.63, 4.9, 9.06], [9.3, 0.66, 9.1], [7.12, 1.68, 2.02], [0.21, 2.63, 9.83], [7.98, 9.08, 5.02], [4.19, 0.8, 4.63], [8.83, 0.09, 3.09], [9.15, 4.54, 10.19], [9.83, 2.37, 1.14], [7.64, 11.14, 6.82], [0.79, 1.47, 4.47], [2.64, 5.54, 5.69], [6.68, 3.89, 3.4], [10.5, 6.29, 8.71], [2.64, 3.68, 0.16], [0.49, 0.12, 9.38], [5.07, 8.17, 10.16], [6.25, 6.56, 1.16], [2.38, 1.05, 10.84], [5.75, 10.3, 8.08], [11.17, 3.97, 5.63], [7.11, 3.82, 0.81], [8.65, 7.69, 6.98], [10.67, 9.03, 9.26], [5.01, 5.65, 5.11], [2.12, 7.83, 3.91], [9.07, 5.2, 1.64], [1.16, 1.14, 7.37], [0.52, 9.55, 2.94], [4.09, 3.6, 3.75], [8.88, 2.62, 4.53], [1.76, 2.5, 2.33], [3.76, 0.55, 7.16], [3.91, 5.81, 10.36], [6.67, 5.14, 9.51], [10.62, 3.82, 3.12], [7.3, 6.94, 3.78], [8.02, 9.43, 8.7], [6.62, 0.35, 11.08], [10.33, 10.49, 5.37], [1.96, 10.05, 5.6], [0.81, 9.07, 0.39], [5.99, 7.81, 7.36], [5.95, 10.8, 2.76], [7.37, 2.4, 9.81], [6.09, 1.57, 7.97], [8.87, 5.32, 5.45], [1.7, 4.81, 3.05], [1.07, 6.71, 1.43], [6.79, 1.04, 4.81], [8.56, 7.34, 10.41], [4.56, 4.32, 7.8], [4.8, 7.71, 3.77], [0.2, 0.37, 0.83], [7.52, 9.03, 2.1], [4.67, 2.46, 1.59], [3.45, 8.03, 6.7], [5.69, 9.89, 5.61], [3.1, 10.05, 9.1], [10.29, 6.76, 3.28], [4.12, 5.53, 1.89], [0.17, 4.56, 0.35], [9.71, 1.64, 6.61], [2.92, 2.46, 8.73], [9.02, 10.34, 0.27], [5.01, 3.13, 10.18], [2.51, 2.99, 5.6], [7.68, 3.71, 7.22], [10.28, 3.56, 7.96], [10.91, 7.83, 5.55]], "Ta": [[6.38, 3.58, 8.56], [7.69, 10.83, 1.69], [4.07, 4.11, 5.87], [10.71, 1.59, 8.27], [1.01, 3.29, 4.27], [3.23, 4.11, 9.53], [5.53, 0.57, 6.35], [9.31, 3.65, 6.12], [3.2, 3.83, 2.01], [4.58, 7.03, 0.36], [1.66, 8.34, 1.94], [10.96, 5.44, 2.15], [7.21, 9.11, 6.91], [6.19, 2.29, 0.26], [3.44, 7.13, 5.11], [9.38, 7.85, 8.82], [10.89, 4.62, 9.57]], "Zr": [[8.63, 3.23, 2.39], [7.83, 5.64, 11.16], [2.4, 0.8, 5.65]]}}, "density": {"method": "The volume that VASP's r²SCAN+rVV10 gave after the learned potential's quench.", "known_error": "It was 4% from the measured density (root mean square) in 45 oxide glasses and dense films.", "g_per_cm3": 7.35}, "thermal_conductivity": {"method": "Calculated by the harmonic theory of Allen and Feldman, in r²SCAN+rVV10 without spin, by our plane-wave PAW DFT code. That relaxed the cell's atoms again at its volume, to 0.003 eV/Å, and found its force constants by perturbation theory, at 500 eV and Γ. They were interpolated to 4×4×4 wavevectors, with the long-ranged forces of the Born charges. A mode's diffusivity sums its couplings to the others by the heat flux, and we gave that sum's delta function a Gaussian's standard deviation of 1.1 meV, which is four spacings of the lower half of the modes. The modes have Bose–Einstein statistics, and the structure is frozen at every temperature. Anharmonicity, the long free paths of sound waves, any electrons' heat and a film's interfaces are left out.", "known_error": "It usually reads low, and it failed its check on films. For about 55 bulk oxide glasses at room temperature, it gave a median 0.8 of the measured value, and 0.65 to 1.1 for eight in ten. About a quarter of those were measured as diffusivities, which we multiplied by our own heat capacities. For 19 oxide and nitride films the median was 0.8 too, but that range was 0.5 to 1.6, and it predicted the changes between one laboratory's films no better than assuming none. In–Zn and In–Ga–Zn oxides read 0.45 to 0.75, and no oxide of Hf or Zr could be checked. Other temperatures are nearly unchecked, and the cold values can be much lower still, as Si₃N₄'s was at 100 K.", "cautions": ["Some of these results are doubtful; see the notes after them."], "at_300_k_w_per_m_k": 0.694, "along_x_y_and_z_at_300_k_w_per_m_k": [0.694, 0.669, 0.721], "by_temperature_w_per_m_k": {"100 K": 0.359, "150 K": 0.483, "200 K": 0.575, "250 K": 0.644, "300 K": 0.694, "400 K": 0.76, "500 K": 0.799, "600 K": 0.822}, "notes_on_the_results": {"cautions": ["In this cell, some interpolated modes away from Γ are imaginary, and are left out."]}}, "dielectric_response": {"method": "Perturbation theory in r²SCAN+rVV10 by our DFT code, on a shifted 2×2×2 mesh, with the ions' part from the harmonic modes at Γ. One soft mode can dominate that part in a cell.", "known_error": "These weren't themselves checked against measurements. In 356 oxide cells both constants were a median 2% above those of a method in VASP, whose static constant erred by about 25% against measured oxides. That one was 1.6 to 1.8 times too high for five of nine films with much La or Zr, and only 0.4 to 0.6 of the four highest measured constants, those of Nb₂O₅, SrTa₂O₆, LaLuO₃ and a bismuth borate.", "electronic_dielectric_constant": 4.27, "static_dielectric_constant": 19.3, "mean_born_charges_e": {"Hf": 5.27, "Nb": 5.73, "O": -2.46, "Ta": 5.95, "Zr": 5.44}}, "run_times": ["r²SCAN+rVV10 relaxation, perturbation theory with a field and Allen–Feldman sums in our DFT code (103 atoms): 784 s on 16 vCPUs (AMD EPYC)."]}